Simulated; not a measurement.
{"title": "Infrared bands before and after a step. First ligand exchange, on hydroxylated α-Al₂O₃(0001), with 15.3 bridging OH per nm²: SiH₃(NSi₂H₆) binds at O–H and loses NSi₂H₆ as disilazane", "sort": "first ligand exchange", "process": "Steps of this sort occur in a precursor's half-cycle of atomic layer deposition. These molecules and this surface are one of many combinations that were calculated for comparison, and need not be a working process.", "equation": "O–H* + SiH₃(NSi₂H₆) → O–SiH₃* + disilazane", "notation": "A star marks what is bound to the surface. NSi₂H₆ is disilylamido.", "surface": "hydroxylated α-Al₂O₃(0001), with 15.3 bridging OH per nm²", "molecules": ["SiH₃(NSi₂H₆), trisilylamine (TSA)", "disilazane"], "series": [{"series": "on several surfaces: SiH₃(NSi₂H₆) binds at X–H and loses NSi₂H₆ as disilazane", "what_changes": "the surface", "here": "hydroxylated α-Al₂O₃(0001), with 15.3 bridging OH per nm²"}, {"series": "on hydroxylated α-Al₂O₃(0001), with 15.3 bridging OH per nm²: SiH₃L binds at O–H and loses L as HL", "what_changes": "the ligand L", "here": "NSi₂H₆"}], "method": {"structures": "The slab was cut from the bulk crystal, with 4 Al–O₃–Al layers, of which the lowest is held. Each outer Al was replaced by three H. Its back is bare and relaxed. The cell has r²SCAN+rVV10's own lattice constants. A learned potential (or in a few steps a rule) proposed the step's product, and r²SCAN+rVV10 in our DFT code relaxed it and the surface before the step. Lower forms may exist. The periodic cell is 12.58 by 12.58 Å at 120°, with about 10 Å of vacuum along z. For this record each method relaxed all but the 35 held atoms again, in that same cell, by our quasi-Newton optimiser on VASP's forces, to 0.015 eV/Å unless a doubt says otherwise.", "dft": "Plane-wave PAW DFT in VASP 6.6.1, with a cutoff of 520 eV, the Γ point alone, Gaussian smearing of 0.01 eV, a dipole correction, and no spin unless a note says so. A value is r²SCAN+rVV10's unless it names another method.", "vibrations": "Each method's force constants are from central differences of its forces, at ±0.03 Å, or ±0.015 Å for an H on C, N, O, F or another H. Only the atoms whose positions are listed move: the added and the reacting groups, some other groups whose bond to H the step stretches, shortens or turns, and some of the atoms that hold them. The others are held in place, and atoms that a translation of the slab relates share their constants.", "bands": "A band gathers nearby modes with one assignment, and gives their summed intensity and their mean wavenumber, weighted by the intensities of r²SCAN+rVV10's modes. Another method's modes, and those with every moving H replaced by D, are matched by overlap, and left out where that is poor. Modes under 300 cm⁻¹ aren't given, nor the slab's own, nor most that are dark because like groups move out of phase. A band's coupling is the kinetic energy that the held neighbours would have as free masses, as a share of its own. It's stated from 4%, where the band is less sure, and the band is left out from 8%, or from 30% for a ligand's own motion. Some that are given still lie among the slab's own phonons, and would mix with them.", "assignments": "Our code makes the assignments, by each bond's share of the potential energy and the bends' kinetic energies. Shares are rough for bends, and for bonds in a ring or a bridge, so a name with a share under half is unsure too. “On” lists a group's bonded neighbours, and a dash says nothing of a bond's order. Symmetric and antisymmetric compare a bridge's bonds to like atoms, and otherwise the like bonds of the atom that is named first. A skeletal bend changes the directions of the named atom's bonds to heavy atoms. Its share is scaled down above 1100 cm⁻¹, where such motion is mostly recoil. A group is called hydrogen-bonded if its H points towards a C, N, O or F within 2.2 Å, and weakly so within 2.6 Å. Those limits are 2.3 and 2.9 Å for a heavier chalcogen or halogen, and 1.8 and 2.05 Å for a hydride. A force constant is the Cartesian one between the bond's two atoms, along the bond, and not a valence one.", "intensities": "An intensity is the usual double-harmonic one, per mole of cells, for only the named directions of the field. The normal one is from the slope of the whole cell's dipole, so it includes the slab's screening, and is that for a field in the vacuum. That slope is found from the forces in fields of ±0.1 V/Å in PBEsol, and otherwise from the displacements. The in-plane one sums both directions, from PBEsol's Born charges by perturbation theory, with no dipole correction. These are rough on so few k-points, and what their sum misses zero by is taken off the slab's own heavy atoms. ", "anharmonicity": "“With anharmonicity” is an estimate for stretches of H, which takes each bond as a Morse oscillator whose exponent is from DFT's forces at ±0.06 Å, with one exponent for all of a carbon's H. It's rough for hydrogen-bonded groups."}, "known_errors": ["Against 27 measured bands of groups on oxides and nitrides, mostly as powders or films, r²SCAN+rVV10's wavenumbers (with anharmonicity for stretches of H, and otherwise harmonic) are a median 1.5% off, or 27 cm⁻¹, with 11 too high. 25 are within 6%, and the worst is 9% off. Of 24 differences of 20 cm⁻¹ or more between like bands, 19 have the right sign, and their median error is 60%. 2 more measured bands couldn't be matched with a calculated one. 1 hadn't finished, and couldn't turn the verdict. That missed our marks, which were a median of 2.5%, nine in ten within 6%, four signs in five, and differences to 50%.", "Intensities weren't checked on surfaces. In 21 measured bands of 8 small gases, r²SCAN+rVV10's are a median 18% off, and lie between 0.7 and 1.6 times the measured ones, which are themselves unsure by 10 to 20%.", "On 10 structures, letting one more shell of atoms move moved the bands above 1200 cm⁻¹ by a median of under 0.1% (at most 0.9%), and moved or split the lower ones by a median 0.7% (at most 7.4%). The former's intensities of over 10 km/mol changed by a median of under 1% (at most 87%).", "On 10 structures, a cutoff of 800 eV with finer grids (or on a metal a finer k-mesh and semicore shells) moved the bands above 1200 cm⁻¹ by a median 0.4% (at most 0.9%), and moved or split the lower ones by a median 0.2% (at most 2.1%). The former's intensities of over 10 km/mol changed by a median 3% (at most 25%).", "Wavenumbers are unscaled, and are for this one structure at rest, with its periodic images moving in phase. Overtones, Fermi resonances, line widths, temperature, other conformers and sites, and coupling to groups that are held are all left out."], "before_the_step": {"moving_atoms": "H₂O₂", "modes_given": "4 of 12", "bands": [{"assignment": "O–H stretch of OH on two Al", "at": "O121", "modes": 1, "harmonic_per_cm": {"r²SCAN+rVV10": 3865, "rev-vdW-DF2": 3732, "PBEsol": 3757}, "with_anharmonicity_per_cm": 3677, "harmonic_with_D_per_cm": 2813, "bond_Å": {"r²SCAN+rVV10": 0.957, "rev-vdW-DF2": 0.968, "PBEsol": 0.968}, "force_constant_eV_per_Å2": 51.1}, {"assignment": "O–H stretch of OH on two Al", "at": "O114", "modes": 1, "harmonic_per_cm": {"r²SCAN+rVV10": 3806, "rev-vdW-DF2": 3672, "PBEsol": 3674}, "with_anharmonicity_per_cm": 3619, "harmonic_with_D_per_cm": 2769, "bond_Å": {"r²SCAN+rVV10": 0.961, "rev-vdW-DF2": 0.972, "PBEsol": 0.973}, "force_constant_eV_per_Å2": 49.2}, {"assignment": "bend of OH on two Al", "at": "O114 O121", "modes": 1, "harmonic_per_cm": {"r²SCAN+rVV10": 924, "rev-vdW-DF2": 907, "PBEsol": 906}, "harmonic_with_D_per_cm": 699, "normal_intensity_km_per_mol": {"r²SCAN+rVV10": 1.8, "rev-vdW-DF2": 1.4, "PBEsol": 1.3}}, {"assignment": "bend of OH on two Al", "at": "O114 O121", "coupling_percent": 6, "modes": 1, "harmonic_per_cm": {"r²SCAN+rVV10": 778, "rev-vdW-DF2": 763, "PBEsol": 751}, "harmonic_with_D_per_cm": 618}], "strongest_left_out_for_their_coupling": ["bend of OH on two Al", "Al–O stretch of OH on two Al", "symmetric Al–O stretch of OH on two Al"], "agreement": "rev-vdW-DF2's wavenumbers lie a mean 2.7% below r²SCAN+rVV10's, and it agrees on the order of 2 of 2 pairs of bands 20 to 200 cm⁻¹ apart. PBEsol's wavenumbers lie a mean 2.9% below r²SCAN+rVV10's, and it agrees on the order of 2 of 2 pairs of bands 20 to 200 cm⁻¹ apart.", "positions_Å": "O114 1.55 6.67 11.35; O121 0.62 4.21 11.31; H135 1.95 6.38 12.18; H141 0.79 4.47 12.22"}, "after_the_step": {"moving_atoms": "Al₂SiH₄O₂", "modes_given": "11 of 27", "bands": [{"assignment": "O–H stretch of hydrogen-bonded OH on two Al", "at": "O121", "modes": 1, "harmonic_per_cm": {"r²SCAN+rVV10": 3776, "rev-vdW-DF2": 3642, "PBEsol": 3607}, "with_anharmonicity_per_cm": 3573, "harmonic_with_D_per_cm": 2749, "bond_Å": {"r²SCAN+rVV10": 0.96, "rev-vdW-DF2": 0.971, "PBEsol": 0.975}, "force_constant_eV_per_Å2": 48.7, "hydrogen_bond": "1.77 Å from H to H"}, {"assignment": "symmetric Si–H stretch of SiH₃ on O", "at": "Si155", "modes": 1, "harmonic_per_cm": {"r²SCAN+rVV10": 2203, "rev-vdW-DF2": 2130, "PBEsol": 2128}, "with_anharmonicity_per_cm": 2124, "harmonic_with_D_per_cm": 1574, "normal_intensity_km_per_mol": {"r²SCAN+rVV10": 33, "rev-vdW-DF2": 28, "PBEsol": 23}, "in_plane_intensity_km_per_mol": {"PBEsol": 74}, "bond_Å": {"r²SCAN+rVV10": 1.486, "rev-vdW-DF2": 1.497, "PBEsol": 1.501}, "force_constant_eV_per_Å2": 16.0}, {"assignment": "antisymmetric Si–H stretch of SiH₃ on O", "at": "Si155", "modes": 2, "harmonic_per_cm": {"r²SCAN+rVV10": 2176, "rev-vdW-DF2": 2107, "PBEsol": 2102}, "range_per_cm": [2165, 2186], "with_anharmonicity_per_cm": 2097, "harmonic_with_D_per_cm": 1569, "normal_intensity_km_per_mol": {"r²SCAN+rVV10": 1.5, "rev-vdW-DF2": 2.4, "PBEsol": 5.2}, "in_plane_intensity_km_per_mol": {"PBEsol": 510}, "bond_Å": {"r²SCAN+rVV10": 1.488, "rev-vdW-DF2": 1.499, "PBEsol": 1.504}, "force_constant_eV_per_Å2": 15.8}, {"assignment": "umbrella of SiH₃ on O", "at": "Si155", "modes": 1, "harmonic_per_cm": {"r²SCAN+rVV10": 1045, "rev-vdW-DF2": 1010, "PBEsol": 991}, "harmonic_with_D_per_cm": 766, "in_plane_intensity_km_per_mol": {"PBEsol": 1.2}}, {"assignment": "antisymmetric deformation of SiH₃ on O", "at": "Si155", "share_percent": 76, "mixed_with": "O–Si stretch of SiH₃ on O (15%)", "modes": 2, "harmonic_per_cm": {"r²SCAN+rVV10": 957, "rev-vdW-DF2": 922, "PBEsol": 902}, "range_per_cm": [953, 966], "harmonic_with_D_per_cm": 694}, {"assignment": "O–Si stretch of SiH₃ on O", "at": "Si155", "share_percent": 58, "mixed_with": "antisymmetric deformation of SiH₃ on O (22%); skeletal bend at Al on six O (17%)", "modes": 1, "harmonic_per_cm": {"r²SCAN+rVV10": 956, "rev-vdW-DF2": 919, "PBEsol": 928}, "harmonic_with_D_per_cm": 955, "bond_Å": {"r²SCAN+rVV10": 1.626, "rev-vdW-DF2": 1.642, "PBEsol": 1.636}, "force_constant_eV_per_Å2": 27.5}, {"assignment": "bend of OH on two Al", "at": "O121", "share_percent": 77, "modes": 1, "harmonic_per_cm": {"r²SCAN+rVV10": 873, "rev-vdW-DF2": 860, "PBEsol": 859}, "harmonic_with_D_per_cm": 680}, {"assignment": "rock of SiH₃ on O", "at": "Si155", "share_percent": 72, "mixed_with": "bend of OH on two Al (17%)", "modes": 1, "harmonic_per_cm": {"r²SCAN+rVV10": 798, "rev-vdW-DF2": 774, "PBEsol": 762}, "harmonic_with_D_per_cm": 642, "normal_intensity_km_per_mol": {"r²SCAN+rVV10": 0.0, "rev-vdW-DF2": 0.0, "PBEsol": 0.2}}, {"assignment": "rock of SiH₃ on O", "at": "Si155", "modes": 1, "harmonic_per_cm": {"r²SCAN+rVV10": 758, "rev-vdW-DF2": 731, "PBEsol": 713}, "harmonic_with_D_per_cm": 584, "normal_intensity_km_per_mol": {"r²SCAN+rVV10": 0.0, "rev-vdW-DF2": 0.0, "PBEsol": 0.1}}], "strongest_left_out_for_their_coupling": ["Al–O stretch of OH on two Al", "bend of OH on two Al", "skeletal bend at Al on six O", "Al–O stretch of O on two Al and Si", "skeletal bend at O on two Al and Si", "skeletal bend at OH on two Al"], "agreement": "rev-vdW-DF2's wavenumbers lie a mean 3.2% below r²SCAN+rVV10's, and it agrees on the order of 13 of 13 pairs of bands 20 to 200 cm⁻¹ apart. PBEsol's wavenumbers lie a mean 4.1% below r²SCAN+rVV10's, and it agrees on the order of 13 of 13 pairs of bands 20 to 200 cm⁻¹ apart."}, "difference_spectrum": {"about": "r²SCAN+rVV10's harmonic spectrum of the moving groups alone, after the step less before, for a field along the normal, with Gaussian lines 20 cm⁻¹ wide at half height. These are its largest peaks above 1110 cm⁻¹ that come from the bands given, each as the km/mol of one line of the same height. A band that only shifts makes a loss beside a gain, though one of the two can be too low or too weak to be listed. Gases aren't included. Nor are any groups that were held, whose intensities can change by as much or more, as an adsorbate screens or turns them.", "peaks": [{"per_cm": 3865, "mostly": "O–H stretch of OH on two Al"}, {"per_cm": 3806, "mostly": "O–H stretch of OH on two Al"}, {"per_cm": 3776, "mostly": "O–H stretch of hydrogen-bonded OH on two Al"}, {"per_cm": 2203, "gain": 33, "mostly": "symmetric Si–H stretch of SiH₃ on O"}, {"per_cm": 2165, "gain": 1.4, "mostly": "antisymmetric Si–H stretch of SiH₃ on O"}], "held_groups": "By PBEsol's forces in fields of ±0.1 V/Å, and with each bond as a local mode, the held bonds' stretches' summed normal intensity goes from 107 to 112 km/mol for 19 O–H."}, "run_times": ["r²SCAN+rVV10 relaxation in VASP, after a rough warm-up in PBEsol, 2 runs (154 to 157 atoms): 862 to 2,614 s each on 32 vCPUs (AMD EPYC).", "r²SCAN+rVV10 force constants and dipole derivatives by finite differences in VASP, after a rough warm-up in PBEsol, 5 runs (154 to 157 atoms): 1,992 to 5,227 s each on 32 vCPUs (AMD EPYC, Intel Xeon).", "rev-vdW-DF2 relaxation in VASP, after a rough warm-up in PBEsol, 2 runs (154 to 157 atoms): 1,176 to 1,733 s each on 16 vCPUs (AMD EPYC, Intel Xeon).", "rev-vdW-DF2 force constants and dipole derivatives by finite differences in VASP, after a rough warm-up in PBEsol, 4 runs (154 to 157 atoms): 1,138 to 4,088 s each on 16 vCPUs (AMD EPYC, Intel Xeon).", "PBEsol relaxation in VASP, after a rough warm-up in PBEsol, 2 runs (154 to 157 atoms): 656 to 1,087 s each on 16 vCPUs (Intel Xeon).", "PBEsol force constants and dipole derivatives by finite differences in VASP, after a rough warm-up in PBEsol, 4 runs (154 to 157 atoms): 1,126 to 3,705 s each on 16 vCPUs (AMD EPYC).", "PBEsol Born charges by perturbation theory in VASP, after a rough warm-up in PBEsol, 2 runs (154 to 157 atoms): 4,507 to 5,863 s each on 16 vCPUs (AMD EPYC).", "PBEsol forces in two fields along the normal in VASP, after a rough warm-up in PBEsol, 2 runs (154 to 157 atoms): 347 to 464 s each on 16 vCPUs (AMD EPYC)."]}